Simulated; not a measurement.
{"formula": "Mn2F7", "space_group": "C2/m", "property": "refractive index and optical absorption", "method": {"name": "r²SCAN+U by independent particles, moved to HSE06's gap, without excitons, local fields, phonons or spin–orbit coupling", "program": "dft", "known_error": "We have no test on magnets, and in our tests on 54 other crystals with direct gaps over 1.2 eV, it missed the refractive index measured below the gap by 3% on average."}, "notes": ["HSE06 can hold up moments and open a false gap in a compound that is really a metal, as many with one d electron or a mixed valence are.", "The onsets share the error of HSE06's gap. In our tests on 44 magnetic insulators of 3d metals, HSE06 missed the measured gap, mostly an edge of absorption, by 0.7 eV on average, and was usually too wide.", "Coordinates of k are in the reciprocal axes of the conventional cell.", "The remaining notes are on the crystal's structure and ground state.", "In our tests on five chlorides and bromides, the gap in r²SCAN with a U was up to 1.5 eV too narrow. We have tested no fluoride, whose gap may be several eV too narrow.", "r²SCAN+U can choose the wrong magnetic order, or give one to a crystal that really has none.", "With a U, an order of the d orbitals can distort a crystal far more than it really does."], "caution": "Some of these results are doubtful; see the notes after them.", "structure": {"cell": {"a": 9.469, "b": 10.442, "c": 6.3, "beta": 129.83}, "sites": [["Mn", "2a", 0, 0, 0], ["Mn", "2d", 0, 0.5, 0.5], ["Mn", "4e", 0.25, 0.25, 0], ["F", "4i", 0.2648, 0, 0.3697], ["F", "8j", 0.0676, 0.1243, 0.8645], ["F", "8j", 0.0705, 0.371, 0.786], ["F", "8j", 0.2496, 0.2177, 0.7275]], "relaxed_in": "r²SCAN+U (U = 1.7 eV on Mn)", "starting_structure": "a guess, made by putting other elements into another crystal's structure, and relaxing or resizing it with learned potentials"}, "values": {"refractive_index_at_long_wavelengths": 1.71, "electronic_permittivity": 2.91, "refractive_index_at_589_nm": 1.84, "refractive_index_at_589_nm_by_polarisation": {"at 25° from c": 1.78, "along b": 1.8, "at 65° from a": 1.94}, "birefringence_at_long_wavelengths": 0.034, "birefringence_at_589_nm": 0.162, "abbe_number": null, "onset_of_direct_absorption_at_1_per_μm_eV": 2.16, "onset_above_band_gap_eV": 0.05, "onset_of_direct_absorption_at_10_per_μm_eV": 3.18, "direct_absorption_at_589_nm_per_μm": 0, "efficiency_of_an_ideal_solar_cell_0.5_μm_thick_by_direct_absorption_percent": 16.9}, "ground_state": {"method": "r²SCAN+U", "program": "dft", "energy_above_hull_meV_per_atom": 30, "magnetic_order": "ferromagnetic"}, "notes_on_the_results": {"notes": ["Every transition is moved up by 1.53 eV, which makes the least direct gap 2.11 eV, as in HSE06. That is also its band gap.", "The transition across r²SCAN+U's least direct gap, at the zone-boundary point k = (0, 0, 0.5), is weak: its Kane energy 2|p|²/m is 0.04 eV, as a mean over polarisations. No transition at that point up to 3.0 eV higher has a mean Kane energy of 1 eV.", "Some polarisation reaches 1 per μm at 2.11 eV, and at 3.01 eV all of them do, a spread of 0.90 eV. The first polarisation lies at 64° from a and the last at 23° from c, 43° apart.", "Up to 9 eV, the mean ε₂, smoothed by 0.1 eV, has 7 peaks, of which the lowest in energy and the most prominent are 0.37 at 2.5 eV, 1.1 at 3.2 eV, 1.3 at 4.1 eV and 3.9 at 6.4 eV.", "The mean index rises by 0.0408 from 656 to 486 nm, for an Abbe number of 20.7, which doesn't count, since the crystal absorbs at or near those wavelengths.", "Sunlight (AM1.5G) offers 12.4 mA/cm² above the band gap of 2.11 eV, of which a film 500 nm thick on a mirror, with no reflection at its front, absorbs 10.2. With only the radiative loss of a perfect absorber with that gap, a film's efficiency would be 16.9%. That is as uncertain as the absorption near the edge.", "The shift exceeds the gap that it corrects, so the strength of the absorption near the edge is uncertain. Where that absorption is strong, the index is uncertain too, even at long wavelengths. In a magnet one shift for all transitions is crude, and those within an ion's own shell, which colour many such crystals, are missing.", "The remaining notes are on the crystal's structure and ground state.", "The crystal's relaxation began in space group Imma with 18 atoms in the primitive cell, and didn't keep that symmetry.", "Another structure of this formula, one from the Materials Project in space group P2_1, lies 9 meV per atom below the crystal."]}, "run_times": {"this_property": ["HSE06 single point with band energies (18 atoms, 36 k-points, bands at 7 k-points, spin-polarised): 65 s on 16 vCPUs (Intel Xeon).", "r²SCAN+U single point with independent-particle optics (18 atoms, 180 k-points, 159 bands, k·p interpolation between the k-points, spin-polarised): 71 s on 16 vCPUs (AMD EPYC).", "r²SCAN+U single point with independent-particle optics (18 atoms, 180 k-points, 1 k-point for the optics, 44 empty bands, spin-polarised): 92 s on 16 vCPUs (Intel Xeon).", "Together these used 61 vCPU-minutes."]}}